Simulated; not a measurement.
{"formula": "FeNi6Cu", "space_group": "P-6m2", "property": "magnetic moments under pressure", "method": {"name": "r²SCAN, from cells of slightly less and more volume with the shape and atoms relaxed, at 0 K", "program": "dft", "known_error": "In our tests of r²SCAN on three strongly magnetic metals, the net moment's fall with pressure was within 12% of the measured one in two of them, but three times too small in YFe₂, and in 29 crystals whose d ln m/d ln V was 1 or more, another meta-GGA found no magnetic order in half, and typically differed by a factor of two in the rest."}, "notes": ["The remaining notes are on the crystal's structure and ground state.", "r²SCAN puts the magnetic metals Cr, Fe and Co too low in energy beside many of their compounds, so one that has been made can seem unstable, most of all where that element is among its competing phases.", "r²SCAN can give a metal moments that are too large, or that the real one lacks, and can choose the wrong order."], "caution": "The crystal's structure or ground state is in some doubt; see the notes after the results.", "values": {"log_moment_slope_with_log_volume": 0.54, "hydrostatic_bulk_modulus_GPa": 207}, "structure": {"cell": {"a": 4.973, "c": 4.034}, "sites": [["Fe", "1a", 0, 0, 0], ["Ni", "3j", 0.5004, 0.4996, 0], ["Ni", "3k", 0.831, 0.169, 0.5], ["Cu", "1d", "1/3", "2/3", 0.5]], "relaxed_in": "r²SCAN", "starting_structure": "a calculated one from the Alexandria database"}, "ground_state": {"method": "r²SCAN", "program": "dft", "energy_above_hull_meV_per_atom": 54, "magnetic_order": "ferromagnetic"}, "notes_on_the_results": {"notes": ["With 2% less and more volume (steps of 0.02 in ln V), and the shape and atoms relaxed, in the same magnetic order, the pressure changes by +4.33 and −3.93 GPa, which is a bulk modulus of 207 GPa. Each 1% of volume changes a by 0.34% and c by 0.32%.", "The integral of the spin density's size, which is 1.07 μB per atom, changes by −1.09% when squeezed and by +1.09% when stretched, so d ln m/d ln V is 0.54. The net moment changes by −0.056 and +0.057 μB per formula unit.", "The remaining notes are on the crystal's structure and ground state.", "Another structure of this formula, one from Alexandria in space group P4/mmm, lies 30 meV per atom below the crystal."]}, "run_times": {"this_property": ["r²SCAN relaxation in a fixed cell, 5 runs (8 atoms, 1,200 k-points, spin-polarised): from 21 s (1 step) to 38 s (3 steps) on 16 vCPUs (Intel Xeon), summing to 2.7 min."]}}